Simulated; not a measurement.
{"material": "amorphous SiO₂/largely crystalline HfO₂ with an oxide layer of 75% V and 25% W", "family": "dipole layers between amorphous silica and largely crystalline hafnia", "design": {"dopant": "W", "codopant": "V", "share": 75}, "added_cations_1e14_per_cm2": {"V": 5.44, "W": 1.81}, "method": "Learned potentials made this structure. NEP89 quenched the two films, and PET-MAD relaxed them, and then, with every mass set to 25 u, melted the middle of the stack at 5000 K, held it at 3200 K for 4.5 ps, cooled it to 1400 K in 9 ps and then to 100 K, and relaxed it. r²SCAN at 500 eV (PAW, Γ point, dipole correction) then relaxed it for up to 12 steps, towards 0.12 eV/Å. Atoms tagged 0 stayed where the potentials put them, and those tagged 2 moved as one body. The undoped stacks' and crystalline oxides' values were calculated beforehand in the DFT code, with the same PAW files. A threshold shift is the vacuum step of a blank, which is the same stack with a layer of HfO₂, less this stack's.", "check_against_measurements": "This method missed its check: for six elements, differences between mean shifts were 0.32 V off, where 0.25 was allowed and predicting no change gives 0.44. That supports a large change's direction, and not its size. The other quantities are unchecked. No measured shift was compared for V. No measured shift was compared for W.", "limits": "There is no silicon channel, gate metal or fixed charge, and the layer was put at the interface by hand. The potentials have no explicit long-range electrostatics. PET-MAD's energies favour large dipoles more than r²SCAN's do, so it probably exaggerates differences between layers. The slab's free faces can set its gap. The melt's height is fixed by an assumed volume for each oxide, which the added thickness mostly repeats.", "note": "This is one small glass. Its step scatters from glass to glass by 0.6 to 1.2 V, depending on the layer, so only the mean of many is a prediction. A state's shares are as the DFT code divides it among the atoms, and another division would give other shares.", "zero_of_the_shifts": "The blank only adds HfO₂ to HfO₂, which should shift nothing, yet its vacuum step lies 0.26 ± 0.05 V from that of the stack with no layer, for an unknown cause. So the zero of these shifts is unsure by about that much, and those from the blank were mostly more negative than the measured ones. This layer's mean shift is negative from the blank and positive from the stack with no layer, so the calculation doesn't show which way it moves a threshold.", "threshold_shift_of_all_cells_V": {"mean": -0.19, "standard_error": 0.072, "cells": 119, "mean_from_the_stack_with_no_layer": 0.081}, "r2SCAN": {"vacuum_step_hafnia_less_silica_eV": -1.532, "slab_gap_eV": 2.086, "highest_filled_state_shares": {"Si": 0.0, "O": 0.95, "Hf": 0.05, "W": 0.0, "V": 0.0}, "lowest_empty_state_shares": {"Si": 0.0, "O": 0.27, "Hf": 0.02, "W": 0.01, "V": 0.69}, "threshold_shift_V": 0.113, "largest_force_left_eV_per_angstrom": 0.103, "dopants": {"V": {"effective_coordination_number": 3.84, "oxygen_bond_angstrom": 1.739, "share_of_its_oxygens_on_Si": 0.21, "share_of_its_oxygens_on_Hf": 0.54}, "W": {"effective_coordination_number": 5.6, "oxygen_bond_angstrom": 1.897, "share_of_its_oxygens_on_Si": 0.17, "share_of_its_oxygens_on_Hf": 0.75}}, "Si_O_Si_bridges": 44, "oxygens_on_one_Si": 8, "O_O_bonds": 0}, "structure_from_the_learned_potentials": {"cell_angstrom": [10.5, 10.5, 30.0], "elements": "Si O O Si Si Si Si O O Si Si O Si O O O O O O Si O O Si O O O O Si O Si O Si O O O O O O Si O O O Si O Si O Si Si O Si O Si Si O O Si O O O O O O O Si O Si O O O O O O O O O Hf Hf Hf O O O Hf O Hf O Hf O Hf Hf Hf O O O Hf O O Hf Hf O O Hf Hf O O O Hf O O Hf O O Hf O O O O O Hf Hf O O Hf O O Hf O O Hf Hf O O O O O O O O O O O Hf O O O O W O V O O O O O O O O V O O O O V O O O V W V O O O O V", "tags": "00011000001101010111011001100101111101110100111110001101111001001010101012121222221222212211211211212121112211121121212211221222211121121121112211111111111111111111111111111", "positions_angstrom": [[0.76, 0.581, 5.802], [4.452, 4.374, 7.968], [8.65, 3.185, 6.691], [3.24, 2.562, 13.396], [10.078, 4.881, 10.336], [4.683, 7.5, 6.501], [5.706, 1.906, 5.894], [0.191, 9.733, 6.508], [2.17, 0.05, 5.149], [8.631, 1.666, 6.102], [6.227, 7.006, 10.49], [4.668, 6.752, 10.121], [9.533, 9.768, 7.651], [10.278, 6.678, 15.581], [4.379, 6.017, 5.888], [0.856, 4.114, 11.004], [1.183, 1.844, 6.727], [1.62, 0.245, 10.502], [8.877, 4.653, 11.382], [6.396, 2.657, 13.857], [5.341, 3.475, 5.63], [5.694, 10.122, 9.183], [7.775, 5.112, 12.446], [3.704, 10.429, 7.404], [3.813, 7.754, 7.857], [2.859, 1.741, 12.075], [10.468, 6.461, 10.204], [9.352, 4.511, 7.295], [2.787, 3.875, 5.991], [2.233, 4.685, 11.673], [4.206, 8.718, 5.511], [8.821, 6.049, 15.313], [10.202, 9.784, 9.11], [6.782, 10.412, 16.319], [2.464, 6.331, 16.042], [6.744, 0.509, 11.443], [7.197, 1.58, 5.351], [6.321, 8.49, 11.082], [3.2, 4.361, 9.03], [6.734, 6.081, 11.699], [8.646, 0.603, 7.344], [3.436, 4.231, 10.628], [1.56, 3.396, 6.938], [2.054, 3.38, 8.484], [3.364, 7.139, 9.243], [4.838, 1.505, 21.232], [1.124, 7.351, 10.928], [3.099, 0.733, 10.869], [2.272, 8.05, 9.991], [7.62, 7.162, 7.65], [9.89, 1.242, 5.108], [4.726, 0.668, 8.434], [5.721, 9.938, 10.805], [2.69, 4.069, 13.098], [8.622, 8.436, 7.647], [0.169, 10.053, 10.63], [7.145, 6.807, 9.166], [3.835, 1.422, 9.572], [2.49, 1.97, 14.689], [9.582, 4.357, 8.891], [0.354, 4.46, 6.659], [8.104, 9.304, 12.999], [4.675, 0.869, 5.174], [4.265, 4.461, 6.343], [9.498, 0.456, 11.301], [3.661, 10.243, 5.779], [2.513, 5.819, 8.88], [8.454, 5.859, 7.066], [1.962, 6.296, 11.874], [5.608, 1.663, 7.511], [6.919, 3.845, 12.922], [6.298, 7.531, 6.763], [1.948, 1.515, 17.675], [6.566, 1.6, 24.889], [7.691, 5.04, 20.922], [5.128, 1.598, 23.363], [6.062, 1.651, 19.647], [10.383, 5.094, 23.359], [6.24, 10.347, 23.076], [9.011, 5.092, 24.827], [3.714, 6.854, 22.884], [10.378, 1.598, 23.36], [7.454, 3.296, 18.951], [5.125, 8.6, 23.369], [3.712, 10.352, 22.881], [7.713, 10.347, 24.461], [8.972, 3.338, 22.876], [3.479, 6.775, 20.752], [7.716, 6.846, 24.462], [7.716, 3.343, 24.459], [0.356, 8.664, 11.504], [2.403, 1.581, 20.827], [3.755, 8.604, 24.841], [2.064, 0.619, 15.998], [7.606, 8.702, 20.976], [8.966, 6.848, 22.877], [3.28, 10.218, 20.762], [8.853, 10.406, 20.672], [1.314, 8.599, 24.888], [2.352, 6.233, 19.093], [2.463, 6.848, 24.466], [8.81, 3.291, 20.726], [6.249, 3.346, 23.068], [8.249, 2.015, 16.879], [4.937, 6.823, 19.371], [3.509, 3.348, 20.823], [1.0, 3.346, 23.068], [6.572, 5.094, 24.889], [0.948, 1.825, 19.355], [7.61, 6.894, 15.952], [4.672, 10.281, 19.146], [2.465, 3.346, 24.462], [10.176, 1.625, 21.262], [4.799, 8.642, 21.195], [0.992, 6.848, 23.075], [1.392, 10.24, 19.525], [0.99, 10.349, 23.075], [8.781, 6.937, 20.771], [2.461, 10.349, 24.465], [9.007, 8.598, 24.832], [10.235, 3.594, 19.303], [6.138, 8.492, 19.572], [3.756, 1.599, 24.838], [3.721, 3.345, 22.88], [6.165, 5.161, 19.559], [6.241, 6.849, 23.078], [1.319, 5.096, 24.888], [10.377, 8.599, 23.361], [5.132, 5.096, 23.365], [9.551, 1.074, 18.991], [4.976, 3.385, 19.476], [2.27, 8.405, 20.667], [8.962, 10.349, 22.874], [4.849, 5.112, 21.254], [9.575, 9.179, 18.843], [6.567, 8.597, 24.892], [2.235, 5.089, 21.211], [10.133, 8.713, 21.205], [1.314, 1.602, 24.89], [7.591, 1.615, 20.969], [8.663, 0.142, 17.424], [6.226, 4.877, 17.504], [3.76, 5.097, 24.834], [9.006, 1.593, 24.834], [7.429, 6.888, 19.242], [0.991, 5.103, 19.695], [2.133, 3.572, 19.322], [10.15, 9.871, 14.935], [6.417, 3.264, 15.402], [10.193, 5.051, 21.228], [4.838, 2.408, 13.586], [10.449, 0.456, 16.325], [1.235, 8.205, 17.76], [3.934, 10.346, 16.269], [5.816, 8.58, 17.447], [7.397, 1.412, 13.778], [1.126, 6.578, 16.824], [8.764, 9.142, 15.866], [7.23, 10.385, 19.013], [1.288, 9.444, 14.883], [5.929, 8.489, 14.675], [8.176, 0.308, 12.523], [5.542, 1.647, 17.58], [8.527, 5.752, 13.753], [10.46, 6.795, 19.597], [0.661, 8.654, 19.335], [7.38, 3.612, 16.905], [5.257, 0.006, 17.274], [9.87, 0.473, 13.773], [8.711, 4.626, 16.201], [0.685, 5.166, 17.681], [4.181, 10.091, 11.328], [6.844, 8.494, 15.944]]}, "structure_after_r2SCAN": {"cell_angstrom": [10.5, 10.5, 30.0], "elements": "Si O O Si Si Si Si O O Si Si O Si O O O O O O Si O O Si O O O O Si O Si O Si O O O O O O Si O O O Si O Si O Si Si O Si O Si Si O O Si O O O O O O O Si O Si O O O O O O O O O Hf Hf Hf O O O Hf O Hf O Hf O Hf Hf Hf O O O Hf O O Hf Hf O O Hf Hf O O O Hf O O Hf O O Hf O O O O O Hf Hf O O Hf O O Hf O O Hf Hf O O O O O O O O O O O Hf O O O O W O V O O O O O O O O V O O O O V O O O V W V O O O O V", "tags": "00011000001101010111011001100101111101110100111110001101111001001010101012121222221222212211211211212121112211121121212211221222211121121121112211111111111111111111111111111", "positions_angstrom": [[0.76, 0.581, 5.802], [4.452, 4.374, 7.968], [8.65, 3.185, 6.691], [3.246, 2.659, 13.39], [10.073, 4.932, 10.316], [4.683, 7.5, 6.501], [5.706, 1.906, 5.894], [0.191, 9.733, 6.508], [2.17, 0.05, 5.149], [8.631, 1.666, 6.102], [6.21, 7.032, 10.485], [4.644, 6.807, 10.139], [9.533, 9.768, 7.651], [10.197, 6.891, 15.548], [4.379, 6.017, 5.888], [0.846, 4.162, 10.985], [1.183, 1.844, 6.727], [1.634, 0.276, 10.55], [8.894, 4.768, 11.393], [6.403, 2.753, 13.901], [5.341, 3.475, 5.63], [5.701, 10.134, 9.197], [7.772, 5.191, 12.448], [3.704, 10.429, 7.404], [3.813, 7.754, 7.857], [2.917, 1.783, 12.093], [10.471, 6.506, 10.148], [9.352, 4.511, 7.295], [2.787, 3.875, 5.991], [2.22, 4.74, 11.647], [4.206, 8.718, 5.511], [8.737, 6.262, 15.29], [10.195, 9.835, 9.117], [6.853, 10.726, 16.42], [2.416, 6.692, 15.979], [6.789, 0.517, 11.463], [7.197, 1.58, 5.351], [6.356, 8.508, 11.097], [3.194, 4.372, 9.022], [6.671, 6.072, 11.683], [8.646, 0.603, 7.344], [3.429, 4.26, 10.621], [1.56, 3.396, 6.938], [2.054, 3.38, 8.484], [3.349, 7.158, 9.239], [4.938, 1.817, 21.332], [1.11, 7.398, 10.894], [3.124, 0.758, 10.892], [2.251, 8.089, 9.951], [7.62, 7.162, 7.65], [9.89, 1.242, 5.108], [4.726, 0.668, 8.434], [5.751, 9.957, 10.819], [2.659, 4.142, 13.079], [8.622, 8.436, 7.647], [0.174, 10.096, 10.634], [7.13, 6.82, 9.165], [3.837, 1.426, 9.572], [2.49, 2.093, 14.695], [9.582, 4.357, 8.891], [0.354, 4.46, 6.659], [8.209, 9.4, 13.116], [4.675, 0.869, 5.174], [4.265, 4.461, 6.343], [9.519, 0.497, 11.343], [3.661, 10.243, 5.779], [2.508, 5.832, 8.877], [8.454, 5.859, 7.066], [1.946, 6.349, 11.842], [5.608, 1.663, 7.511], [7.012, 3.879, 12.949], [6.298, 7.531, 6.763], [1.974, 1.831, 17.684], [6.67, 1.918, 24.985], [7.803, 5.354, 21.006], [5.232, 1.916, 23.46], [6.187, 1.982, 19.76], [10.488, 5.412, 23.455], [6.345, 10.665, 23.173], [9.115, 5.41, 24.924], [3.819, 7.172, 22.98], [10.482, 1.916, 23.456], [7.544, 3.597, 19.062], [5.23, 8.918, 23.465], [3.817, 10.67, 22.977], [7.818, 10.665, 24.557], [9.077, 3.656, 22.972], [3.601, 7.102, 20.86], [7.82, 7.164, 24.558], [7.821, 3.661, 24.555], [0.343, 8.697, 11.492], [2.505, 1.884, 20.88], [3.859, 8.922, 24.937], [2.096, 0.822, 16.062], [7.72, 9.011, 21.069], [9.071, 7.166, 22.973], [3.386, 10.535, 20.859], [8.972, 10.727, 20.77], [1.418, 8.917, 24.984], [2.485, 6.549, 19.244], [2.568, 7.166, 24.562], [8.928, 3.605, 20.806], [6.354, 3.664, 23.164], [8.358, 2.303, 16.987], [5.057, 7.136, 19.469], [3.606, 3.65, 20.921], [1.104, 3.664, 23.164], [6.676, 5.412, 24.985], [1.058, 2.145, 19.394], [7.564, 7.188, 15.894], [4.768, 10.625, 19.233], [2.57, 3.664, 24.559], [10.286, 1.937, 21.344], [4.904, 8.964, 21.281], [1.097, 7.166, 23.171], [1.534, 10.533, 19.548], [1.095, 10.667, 23.171], [8.884, 7.25, 20.861], [2.566, 10.667, 24.561], [9.111, 8.916, 24.928], [10.35, 3.922, 19.379], [6.256, 8.802, 19.664], [3.861, 1.917, 24.934], [3.826, 3.663, 22.976], [6.271, 5.464, 19.648], [6.346, 7.167, 23.174], [1.424, 5.414, 24.985], [10.482, 8.917, 23.457], [5.237, 5.414, 23.461], [9.67, 1.374, 19.069], [5.071, 3.694, 19.59], [2.374, 8.726, 20.764], [9.067, 10.667, 22.971], [4.957, 5.43, 21.343], [9.664, 9.487, 18.957], [6.671, 8.915, 24.988], [2.332, 5.392, 21.339], [10.26, 9.048, 21.289], [1.418, 1.92, 24.986], [7.706, 1.928, 21.076], [8.746, 0.426, 17.526], [6.246, 5.101, 17.585], [3.864, 5.415, 24.93], [9.111, 1.911, 24.93], [7.544, 7.201, 19.321], [1.128, 5.426, 19.804], [2.254, 3.899, 19.396], [10.139, 10.16, 14.977], [6.429, 3.397, 15.434], [10.312, 5.354, 21.322], [4.84, 2.57, 13.618], [10.479, 0.732, 16.363], [1.237, 8.448, 17.817], [4.012, 10.676, 16.424], [5.883, 8.908, 17.546], [7.325, 1.45, 13.814], [1.066, 6.902, 16.756], [8.79, 9.422, 15.947], [7.329, 10.699, 19.117], [1.271, 9.693, 14.927], [5.887, 8.898, 14.779], [8.199, 0.388, 12.57], [5.701, 2.002, 17.676], [8.458, 5.922, 13.738], [10.58, 7.116, 19.734], [0.768, 8.959, 19.425], [7.336, 3.805, 16.954], [5.353, 0.339, 17.401], [9.843, 0.765, 13.811], [8.617, 4.864, 16.199], [0.779, 5.578, 17.78], [4.216, 10.123, 11.355], [6.859, 8.814, 16.0]]}, "run_times": ["melt and quench of 2 cells with the learned potential PET-MAD, 64 runs (173 atoms): 3,516 to 6,441 s each on 4 vCPUs (AMD EPYC).", "r²SCAN relaxation, 128 runs (173 atoms): 107 to 1,546 s each on 16 vCPUs (AMD EPYC, Intel Xeon).", "HSE06 single point, 4 runs (173 atoms): 647 to 3,188 s each on 16 vCPUs (AMD EPYC, Intel Xeon)."]}